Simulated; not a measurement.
{"formula": "Bi2(SO4)(TeO3)2", "space_group": "C2/c", "property": "lattice thermal conductivity", "of": {"temperature_K": 600}, "method": {"name": "the phonons' Boltzmann equation with three-phonon, four-phonon and isotope scattering, and wave-like tunnelling between branches, on forces from r²SCAN", "program": "The DFT code, phono3py 4.13 and FourPhonon 1.3, with our own scripts for the force constants", "known_error": "In our tests near 300 K, some in PBEsol, crystals that were too anharmonic for this method or had imaginary modes came out at 0.3 to 4 times the measured value."}, "notes": ["The crystal is taken as perfectly ordered, and any mixing of its elements on one kind of site, as in a solid solution, would usually lower the conductivity, and greatly if their masses differ widely.", "Wavevectors q are in the reciprocal axes of the conventional cell.", "The vibrations are calculated without spin–orbit coupling, which can shift them with such heavy atoms.", "The remaining notes are on the crystal's structure and ground state.", "With spin–orbit coupling a gap in r²SCAN is usually too narrow, so it needn't be nearer the real one than the gap without."], "caution": "Some of these results are doubtful; see the notes after them.", "values": {"conductivity_W_per_m_K": null}, "structure": {"cell": {"a": 15.829, "b": 7.563, "c": 8.117, "beta": 112.79}, "sites": [["Bi", "8f", 0.1814, 0.1479, 0.1436], ["Te", "8f", 0.1139, 0.4263, 0.4647], ["S", "4e", 0, 0.8979, 0.25], ["O", "8f", 0.0128, 0.214, 0.9083], ["O", "8f", 0.0833, 0.0093, 0.2988], ["O", "8f", 0.1244, 0.3703, 0.2461], ["O", "8f", 0.1957, 0.2665, 0.6218], ["O", "8f", 0.2013, 0.3879, 0.0056]], "relaxed_in": "r²SCAN", "starting_structure": "a calculated one from the Materials Cloud three-dimensional crystals database, as copied in the data set Massive Atomic Diversity"}, "ground_state": {"method": "r²SCAN", "program": "dft", "energy_above_hull_meV_per_atom": 0, "magnetic_order": "none"}, "notes_on_the_results": {"notes": ["The conductivity isn't settled, since the calculation gives its phonons a mean width of 23.3% of their frequencies, counting none as over 100%, which is too wide for the method, whose limit is 8%. That width may be the method's error, since the crystal has stiff bonds, with phonons up to 1150 cm⁻¹, and where such bonds swing, as in a molecular ion, this method can overstate four-phonon scattering. Without four-phonon scattering, whose calculated rates are unsure once they are so high, the mean width would be 7.2%. The fitted force constants give no imaginary phonon.", "The solution itself came to 0.77 W/(m K), as a mean over directions. That and the figures below may be far off, and count as no values. In our tests, crystals that were too anharmonic mostly came out at 0.4 to 0.9 times their measured conductivities, but CuI at 4 times. The force constants were fitted to the forces in 70 randomly displaced supercells, with Born charges found by perturbation theory with r²SCAN.", "By direction, the solution came to 0.65 W/(m K) along a, 0.73 along b and 0.90 along c, and its principal values are 0.64, 0.73 and 0.93. The lowest lies 7° from a.", "The heat capacity is 2.52 MJ/(m³ K). In displacements as large as classical thermal motion's, the cubic forces are 19% of the harmonic ones. The strongest bonds set that figure, which says little of a loosely held atom. Over all the modes, most of which carry little heat, the phonons' widths are on average 23.3% of their frequencies, and would be 7.2% without four-phonon scattering. Four-phonon collisions make 42% of the scattering of those that carry the heat.", "Half of the heat is carried by phonons below 35 cm⁻¹, and nine tenths below 646, in a spectrum that reaches 1150 and whose widest gap runs from 773 to 975. Half is carried by free paths of over 2.2 nm, in modes that hold 0.50% of the heat capacity. Half is carried by phonons that are faster than 1.9 km/s, and half by those that live longer than 1.4 ps. These medians follow whichever modes still carry the heat, so more scattering can raise them.", "By frequency, in steps of 100 cm⁻¹ from zero, the shares of the heat are 69, 7, 4, 3, 5, 0, 8 and 5%, with 1% above 800. By branch, counted from the lowest at each wavevector, the first 6 carry 11, 28, 22, 2, 1 and 0%, and the other 84 together 36%.", "These are the 8 modes with the largest shares of the heat on this mesh of 210 wavevectors, each with its number of equivalent wavevectors, its frequency, speed and lifetime, and their joint share: branch 3 at q = (0, 0, 1/5), ×2, 35 cm⁻¹, 3.6 km/s, 4.0 ps, 6.0%; branch 2 at q = (0, 1/7, 0), ×2, 14 cm⁻¹, 2.2 km/s, 12 ps, 4.4%; branch 3 at q = (1/3, 0, 0), ×2, 27 cm⁻¹, 3.5 km/s, 3.1 ps, 3.7%; branch 3 at q = (1/3, 1/7, 0), ×4, 27 cm⁻¹, 3.1 km/s, 2.1 ps, 3.3%; branch 3 at q = (1/3, 0, −1/5), ×2, 31 cm⁻¹, 3.0 km/s, 2.8 ps, 2.9%; branch 2 at q = (0, 0, 1/5), ×2, 20 cm⁻¹, 2.1 km/s, 5.8 ps, 2.8%; branch 2 at q = (1/3, 0, 0), ×2, 16 cm⁻¹, 2.0 km/s, 6.8 ps, 2.7%; branch 3 at q = (0, 1/7, 0), ×2, 18 cm⁻¹, 2.7 km/s, 4.5 ps, 2.6%. The modes nearest Γ also stand for the longer waves that the mesh misses, so their shares, and those of the lowest frequencies, depend on the mesh. The four-phonon rates are sampled at random, so the lifetime and share of a mode that is scattered mostly that way can be far off.", "It would be 29% higher without four-phonon scattering, the same with one isotope of each element, and the same by relaxation times, which treat every collision as resisting the flow. Tunnelling between modes gives 79% of it, or 0.60 W/(m K), which is left out of the shares of the heat above. Our own correction for the longest sound waves, which phono3py's mesh samples poorly, gives 4% of the conductivity. In grains of 100 nm, whose walls scatter every phonon, it is 0.76 W/(m K), or 99% as much. That includes 0.60 W/(m K) of tunnelling, which was calculated again with the walls' scattering added to the modes' widths. Of the heat in those grains, tunnelling aside, half is carried below 35 cm⁻¹ and nine tenths below 649, and the lowest three branches carry 58%. With tunnelling, the conductivity within such a grain is 0.64 W/(m K) along a, 0.72 along b and 0.89 along c. Tunnelling isn't calculated again for the mean values without four-phonon scattering and with one isotope of each element, but is held at 0.60 W/(m K).", "By the fitted force constants, the lowest optical mode at Γ is 42 cm⁻¹, moving the atoms mostly along a, with 73% of its kinetic energy on Bi, 13% on Te and 12% on O; and the lowest mode of the waves that double the cell, at the zone-boundary point q = (1, 0, 0), is 21 cm⁻¹, moving the atoms mostly along b, with 49% of its kinetic energy on Bi, 33% on Te and 18% on O. Under 40 cm⁻¹ the fit can be off by tens of cm⁻¹, and can hide a weak instability. A mode can be low because its atoms are heavy, so these shares needn't show which atom is held most loosely.", "At 600 K its phonons are strongly damped. Heat then also shifts their frequencies, which is left out, and can change the value by a third or more. The widths and the four-phonon share may be too high, and the conductivity too low, since the crystal has stiff bonds, with phonons up to 1150 cm⁻¹, and where such bonds swing, as in a molecular ion, this method can overstate four-phonon scattering.", "A separate calculation of its harmonic spectrum, by frozen waves, found no imaginary mode at its own wavevectors.", "The remaining notes are on the crystal's structure and ground state.", "Without spin–orbit coupling, a wide gap in r²SCAN of an oxide of Bi is typically within about 10% of the measured edge of absorption."]}, "run_times": {"this_property": ["Drawing of randomly displaced supercells: 3 s on 4 vCPUs (AMD EPYC).", "r²SCAN single point, 74 runs: from 10 s (90 atoms, 4 k-points) to 2.0 min (150 atoms, 4 k-points) on 16 vCPUs (AMD EPYC), summing to 34 min.", "r²SCAN DFPT permittivity and Born charges with their ground state (30 atoms, 3×3×3 k-mesh, further k-points of its own for the field's response): 28 s on 16 vCPUs (AMD EPYC).", "phono3py and FourPhonon, phonon Boltzmann transport with three-phonon scattering and randomly sampled four-phonon processes, after a fit of force constants to given forces (30 atoms, 210 three-phonon q-points): 18 min on 16 vCPUs (AMD EPYC).", "Together these used 14 vCPU-hours."]}}